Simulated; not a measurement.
{"formula": "Mn3Fe5", "space_group": "Pmm2", "property": "magnetocrystalline anisotropy and orbital moments", "method": {"name": "r²SCAN with spin–orbit coupling, in the projected form, by second variation, summed by tetrahedra", "program": "dft", "known_error": "On 20 ferromagnetic metals in our tests, given their measured structures and orders, it had the measured easy direction for 16 and the anisotropy constant within a factor of two for 10, but another order can reverse its sign. r²SCAN has no unique form for spins that can tilt. On 60 random magnets with small cells, in the DFT code but with smearing, older PAW data and coarser k-meshes, the spin–orbit part in its multicollinear form, which we trust less, differed from the projected form's by a median of 21%, and had the other sign for 6. In the projected form, second variation came within 10% of self-consistent runs for 56 of the 58 of those that had both."}, "notes": ["These values belong to the calculated collinear order, which may well not be the real one, and another order would have others.", "The anisotropy is for 0 K, and includes the dipolar energy. We haven't tested the orbital moments against measurements.", "The remaining notes are on the crystal's structure and ground state.", "r²SCAN puts the magnetic metals Cr, Fe and Co too low in energy beside many of their compounds, so one that has been made can seem unstable, most of all where that element is among its competing phases.", "r²SCAN can give a metal moments that are too large, or that the real one lacks, and can choose the wrong order.", "r²SCAN's large moments on Mn made several metals' volumes over 5% too large in our tests."], "caution": "The crystal's structure or ground state is in some doubt; see the notes after the results.", "structure": {"cell": {"a": 2.932, "b": 4.103, "c": 8.209}, "sites": [["Mn", "1a", 0, 0, 0], ["Mn", "1b", 0, 0.5, 0.2586], ["Mn", "1c", 0.5, 0, 0.2472], ["Fe", "1a", 0, 0, 0.5087], ["Fe", "1b", 0, 0.5, 0.7579], ["Fe", "1c", 0.5, 0, 0.7459], ["Fe", "1d", 0.5, 0.5, 0.5105], ["Fe", "1d", 0.5, 0.5, 0.9948]], "relaxed_in": "r²SCAN", "starting_structure": "a calculated one from the Alexandria database"}, "values": {"anisotropy_constant_MJ_per_m3": 0.13, "anisotropy_energy_meV_per_magnetic_atom": 0.0097, "easy_axis": "b", "hard_axis": "c", "direction_is_clear_of_the_k_point_error": true, "orbital_moments_μB": {"spins along b": {"Mn1": 0.002, "Mn2": 0.009, "Mn3": 0.01, "Fe1": 0.049, "Fe2": 0.046, "Fe3": 0.048, "Fe4": 0.044, "Fe5": 0.048}, "spins along a": {"Mn1": 0.005, "Mn2": 0.005, "Mn3": 0.006, "Fe1": 0.047, "Fe2": 0.047, "Fe3": 0.049, "Fe4": 0.048, "Fe5": 0.045}}}, "ground_state": {"method": "r²SCAN", "program": "dft", "energy_above_hull_meV_per_atom": 64, "magnetic_order": "antiferromagnetic"}, "notes_on_the_results": {"notes": ["In the calculated order, spins are parallel out to 2.44 Å, and opposed in all of the Mn1–Mn3 pairs at 2.50 Å and in none of the Fe2–Fe4 pairs at 2.50 Å. An element's sites are numbered as they come in the structure. The real crystal's pattern can be another.", "Spin–orbit coupling is added to the collinear state by second variation. In r²SCAN the spin moments within atomic spheres are Mn1 ±3.21, Mn2 ±3.26, Mn3 ±3.26, Fe1 ±2.70, Fe2 ±2.79, Fe3 ±2.84, Fe4 ±2.83, Fe5 ±2.69 μB. The magnetic atoms are taken to be those of Mn1, Mn2, Mn3, Fe1, Fe2, Fe3, Fe4 and Fe5.", "The easiest direction is b. Spins along a cost 0.0097 meV per magnetic atom more, and along c, the hardest, 0.1814. The barrier between the first two is K = 0.127 MJ/m³, to within about 0.010 from the k-points and how they are summed.", "In meV per magnetic atom, the energy along a less that along b is made of +0.0257 from spin–orbit coupling in second variation with smearing, +0.0015 from removing the smearing and −0.0175 from the dipolar fields between the atoms (without a sample's shape). Half the change in each element's spin–orbit energy is Mn +0.0036, Fe +0.0213. That splits what two elements cause together equally between them, and would add up to the first part if second order were exact.", "Orbital moments are means over a site's atoms, projected on orthogonalised (Löwdin) atomic orbitals, in second variation, and positive where parallel to the atom's spin.", "The dipolar part is summed over the spin density of the run without spin–orbit coupling. It leaves out each atom's field on itself, taking an atom to be all the points that lie nearest to it. With touching spheres as the atoms, it would be −0.0158 meV per magnetic atom, in place of −0.0175.", "In its projected form, r²SCAN sees the spin density only along the direction that is being tested, so a tilt of the spins away from that direction has no exchange field.", "The finest k-mesh has 2,080 points. The directions' energies are summed on it by tetrahedra, which have no smearing but converge more slowly with the k-mesh. The density, the spin and orbital moments and the elements' shares have a Gaussian smearing of 0.1 eV. The PAW data and the cutoff, of 561 eV, are the defaults of the DFT code.", "The remaining notes are on the crystal's structure and ground state.", "The crystal's relaxation moved far from the starting structure."]}, "run_times": {"this_property": ["r²SCAN single point (16 atoms, 260 k-points, spin-polarised): 60 s on 8 vCPUs (Intel Xeon).", "NumPy and SciPy, dipolar sum over the spin density: 8 s on 8 vCPUs (Intel Xeon).", "r²SCAN single point with force-theorem magnetic anisotropy, continued from the converged state (16 atoms, 260 k-points, 2,080-point k-mesh for the non-self-consistent bands, spin-polarised): 24 min on 8 vCPUs (Intel Xeon).", "Together these used 3.3 vCPU-hours."]}}